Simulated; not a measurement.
{"material": "amorphous Ti₀.₇Ta₀.₃O₂.₁₅ on 4H-SiC", "family": "amorphous insulators on GaN and silicon carbide", "design": {"channel": "4H-SiC", "host": "Ti", "guest": "Ta", "share": 0.3, "nitrogen": 0}, "what": "one periodic stack of amorphous Ti₀.₇Ta₀.₃O₂.₁₅ and 4H-SiC(0001), with two interfaces", "formula": "Ta10Ti23C120H24O83Si120", "method": "Quenched from the melt with the learned potential PET-MAD, and partly relaxed in r²SCAN with the channel's inner planes held. The barriers use this stack's line-up, HSE06 edges for the channel, and dielectric-dependent PBE0 edges for the vibrating glass. The channel is two mirrored halves, whose backs are capped with hydrogen and face each other across a gap.", "check_against_measurements": {"summary": "Barriers for holes were compared with 18 photoemission values from three groups, mostly of simple oxides on GaN. A change of insulator within one group's values was 0.63 eV off, against 1.03 eV for predicting no change, but among the metal oxides alone it was hardly better than predicting no change. Barriers for electrons failed the same check (1.6 eV off, no better than no change), and oxynitrides, the interface's own dipole and the other properties are unchecked.", "properties": {"barrier for holes": {"bar": "missed, with an error in a change of 0.63 eV, where 0.5 was allowed and predicting no change gives 1.03", "least_change_taken_as_resolved": "0.65 eV"}}, "failed": {"barrier for electrons": "an error in a change of 1.63 eV, against a bar of 0.50 and 1.60 for predicting no change"}}, "known_limit": "Against 12 measured cases on GaN and SiC, ten of this method's conduction edges were within about 0.8 eV, as often high as low. MgO's was about 3 eV too low, and that of an oxide of Al and Ti 1.5 eV too high. So a change in the barrier for electrons between insulators was no better than predicting none.", "caveats": ["By our own rule, a cell is partly crystallised if its cations' strongest Bragg peak is over half a perfect crystal's. Glassy ones have 0.15 to 0.4 of it, and some lie between.", "The hybrid's gaps of these glasses can miss those of real films by about 2 eV either way. Silica's is 9.9 eV against a measured 8.9 (Afanas'ev and Stesmans, 2000), and MgO's barriers on GaN are 2.3 eV for holes and 0.1 for electrons, against a measured 1.2 and 2.8 (Supardan and colleagues, 2019)."], "quench_ps": 13.8, "partly_crystallised": false, "strongest_bragg_peak_of_the_cations": 0.24, "barriers_ev": {"electrons": -0.274, "holes": 2.014}, "r2scan_gap_at_one_k_point_ev": 1.908, "largest_force_left_ev_angstrom": 0.093, "structure_from_learned_potential": {"lattice_angstrom": [[9.228, 5.328, 0.0], [-9.228, 5.328, 0.0], [0.0, 0.0, 46.638]], "sites_fractional": [["Si", 0.997, 0.5016, 0.5873], ["Si", 0.1668, 0.8437, 0.5885], ["Si", 0.9931, 0.0008, 0.5884], ["Si", 0.1645, 0.3384, 0.588], ["Si", 0.3333, 0.6739, 0.5883], ["Si", 0.3352, 0.1719, 0.5878], ["Si", 0.4978, 0.5024, 0.5876], ["Si", 0.664, 0.8383, 0.5863], ["Si", 0.4975, 0.0031, 0.587], ["Si", 0.6634, 0.336, 0.5875], ["Si", 0.8337, 0.6709, 0.5887], ["Si", 0.8353, 0.1708, 0.5875], ["C", 0.1645, 0.6721, 0.5754], ["C", 0.333, 0.0056, 0.5735], ["C", 0.1648, 0.1687, 0.5758], ["C", 0.3323, 0.5048, 0.5748], ["C", 0.4979, 0.8369, 0.5732], ["C", 0.4985, 0.3369, 0.5734], ["C", 0.6659, 0.6695, 0.5749], ["C", 0.8317, 0.004, 0.5732], ["C", 0.6673, 0.1703, 0.5749], ["C", 0.831, 0.503, 0.5746], ["C", 0.9979, 0.8369, 0.5746], ["C", 0.9989, 0.3364, 0.5734], ["Si", 0.1663, 0.6678, 0.5343], ["Si", 0.3331, 0.0009, 0.5335], ["Si", 0.1662, 0.1667, 0.5344], ["Si", 0.3331, 0.5009, 0.534], ["Si", 0.4994, 0.8338, 0.5334], ["Si", 0.4996, 0.3337, 0.5335], ["Si", 0.6666, 0.6669, 0.534], ["Si", 0.8333, 0.0009, 0.5334], ["Si", 0.667, 0.1672, 0.5339], ["Si", 0.8328, 0.5006, 0.5339], ["Si", 0.9996, 0.8339, 0.534], ["Si", 0.9997, 0.3335, 0.5335], ["C", 0.1667, 0.5, 0.5202], ["C", 0.3333, 0.8333, 0.5202], ["C", 0.1667, 1.0, 0.5202], ["C", 0.3333, 0.3333, 0.5202], ["C", 0.5, 0.6667, 0.5202], ["C", 0.5, 0.1667, 0.5202], ["C", 0.6667, 0.5, 0.5202], ["C", 0.8333, 0.8333, 0.5202], ["C", 0.6667, 1.0, 0.5202], ["C", 0.8333, 0.3333, 0.5202], ["C", 0.0, 0.6667, 0.5202], ["C", 0.0, 0.1667, 0.5202], ["Si", 0.1667, 0.5, 0.4796], ["Si", 0.3333, 0.8333, 0.4796], ["Si", 0.1667, 1.0, 0.4796], ["Si", 0.3333, 0.3333, 0.4796], ["Si", 0.5, 0.6667, 0.4796], ["Si", 0.5, 0.1667, 0.4796], ["Si", 0.6667, 0.5, 0.4796], ["Si", 0.8333, 0.8333, 0.4796], ["Si", 0.6667, 1.0, 0.4796], ["Si", 0.8333, 0.3333, 0.4796], ["Si", 0.0, 0.6667, 0.4796], ["Si", 0.0, 0.1667, 0.4796], ["C", 0.1667, 0.6667, 0.4661], ["C", 0.3333, 0.0, 0.4661], ["C", 0.1667, 0.1667, 0.4661], ["C", 0.3333, 0.5, 0.4661], ["C", 0.5, 0.8333, 0.4661], ["C", 0.5, 0.3333, 0.4661], ["C", 0.6667, 0.6667, 0.4661], ["C", 0.8333, 0.0, 0.4661], ["C", 0.6667, 0.1667, 0.4661], ["C", 0.8333, 0.5, 0.4661], ["C", 0.0, 0.8333, 0.4661], ["C", 0.0, 0.3333, 0.4661], ["Si", 0.1667, 0.6667, 0.4256], ["Si", 0.3333, 0.0, 0.4256], ["Si", 0.1667, 0.1667, 0.4256], ["Si", 0.3333, 0.5, 0.4256], ["Si", 0.5, 0.8333, 0.4256], ["Si", 0.5, 0.3333, 0.4256], ["Si", 0.6667, 0.6667, 0.4256], ["Si", 0.8333, 0.0, 0.4256], ["Si", 0.6667, 0.1667, 0.4256], ["Si", 0.8333, 0.5, 0.4256], ["Si", 0.0, 0.8333, 0.4256], ["Si", 0.0, 0.3333, 0.4256], ["C", 1.0, 0.5, 0.4123], ["C", 0.1667, 0.8333, 0.4123], ["C", 0.0, 0.0, 0.4123], ["C", 0.1667, 0.3333, 0.4123], ["C", 0.3333, 0.6667, 0.4123], ["C", 0.3333, 0.1667, 0.4123], ["C", 0.5, 0.5, 0.4123], ["C", 0.6667, 0.8333, 0.4123], ["C", 0.5, 1.0, 0.4123], ["C", 0.6667, 0.3333, 0.4123], ["C", 0.8333, 0.6667, 0.4123], ["C", 0.8333, 0.1667, 0.4123], ["Si", 1.0, 0.5, 0.3716], ["Si", 0.1667, 0.8333, 0.3716], ["Si", 0.0, 0.0, 0.3716], ["Si", 0.1667, 0.3333, 0.3716], ["Si", 0.3333, 0.6667, 0.3716], ["Si", 0.3333, 0.1667, 0.3716], ["Si", 0.5, 0.5, 0.3716], ["Si", 0.6667, 0.8333, 0.3716], ["Si", 0.5, 1.0, 0.3716], ["Si", 0.6667, 0.3333, 0.3716], ["Si", 0.8333, 0.6667, 0.3716], ["Si", 0.8333, 0.1667, 0.3716], ["C", 0.1667, 0.6667, 0.3581], ["C", 0.3333, 0.0, 0.3581], ["C", 0.1667, 0.1667, 0.3581], ["C", 0.3333, 0.5, 0.3581], ["C", 0.5, 0.8333, 0.3581], ["C", 0.5, 0.3333, 0.3581], ["C", 0.6667, 0.6667, 0.3581], ["C", 0.8333, 0.0, 0.3581], ["C", 0.6667, 0.1667, 0.3581], ["C", 0.8333, 0.5, 0.3581], ["C", 0.0, 0.8333, 0.3581], ["C", 0.0, 0.3333, 0.3581], ["H", 0.1667, 0.6667, 0.3352], ["H", 0.3333, 0.0, 0.3352], ["H", 0.1667, 0.1667, 0.3352], ["H", 0.3333, 0.5, 0.3352], ["H", 0.5, 0.8333, 0.3352], ["H", 0.5, 0.3333, 0.3352], ["H", 0.6667, 0.6667, 0.3352], ["H", 0.8333, 0.0, 0.3352], ["H", 0.6667, 0.1667, 0.3352], ["H", 0.8333, 0.5, 0.3352], ["H", 0.0, 0.8333, 0.3352], ["H", 0.0, 0.3333, 0.3352], ["Si", 0.998, 0.4994, 0.0009], ["Si", 0.166, 0.8365, 0.0002], ["Si", 0.9888, 0.9962, 0.9959], ["Si", 0.1699, 0.3393, 0.9997], ["Si", 0.3331, 0.6678, 0.0006], ["Si", 0.3334, 0.1677, 0.9995], ["Si", 0.5062, 0.5055, 0.998], ["Si", 0.6611, 0.8349, 0.0005], ["Si", 0.4972, 0.9996, 0.0006], ["Si", 0.6659, 0.3358, 0.0005], ["Si", 0.8353, 0.6684, 0.0029], ["Si", 0.8327, 0.17, 0.0006], ["C", 0.1652, 0.6682, 0.013], ["C", 0.3325, 0.0018, 0.0139], ["C", 0.1624, 0.1653, 0.0107], ["C", 0.3381, 0.5031, 0.0132], ["C", 0.4964, 0.8346, 0.0145], ["C", 0.4992, 0.3361, 0.0126], ["C", 0.6672, 0.6701, 0.0136], ["C", 0.8302, 0.0014, 0.0129], ["C", 0.664, 0.1676, 0.0134], ["C", 0.8321, 0.4994, 0.0149], ["C", 0.0009, 0.8383, 0.0131], ["C", 0.0016, 0.3345, 0.014], ["Si", 0.1664, 0.667, 0.0539], ["Si", 0.3333, 0.0003, 0.0541], ["Si", 0.1652, 0.1658, 0.0527], ["Si", 0.3348, 0.5005, 0.0537], ["Si", 0.4994, 0.8336, 0.0544], ["Si", 0.4997, 0.3341, 0.0536], ["Si", 0.666, 0.667, 0.054], ["Si", 0.8334, 0.0003, 0.0535], ["Si", 0.666, 0.1667, 0.054], ["Si", 0.833, 0.4994, 0.0547], ["Si", 0.0007, 0.8353, 0.0538], ["Si", 0.0005, 0.3334, 0.0541], ["C", 0.1667, 0.5, 0.0674], ["C", 0.3333, 0.8333, 0.0674], ["C", 0.1667, 1.0, 0.0674], ["C", 0.3333, 0.3333, 0.0674], ["C", 0.5, 0.6667, 0.0674], ["C", 0.5, 0.1667, 0.0674], ["C", 0.6667, 0.5, 0.0674], ["C", 0.8333, 0.8333, 0.0674], ["C", 0.6667, 1.0, 0.0674], ["C", 0.8333, 0.3333, 0.0674], ["C", 0.0, 0.6667, 0.0674], ["C", 0.0, 0.1667, 0.0674], ["Si", 0.1667, 0.5, 0.108], ["Si", 0.3333, 0.8333, 0.108], ["Si", 0.1667, 1.0, 0.108], ["Si", 0.3333, 0.3333, 0.108], ["Si", 0.5, 0.6667, 0.108], ["Si", 0.5, 0.1667, 0.108], ["Si", 0.6667, 0.5, 0.108], ["Si", 0.8333, 0.8333, 0.108], ["Si", 0.6667, 1.0, 0.108], ["Si", 0.8333, 0.3333, 0.108], ["Si", 0.0, 0.6667, 0.108], ["Si", 0.0, 0.1667, 0.108], ["C", 0.1667, 0.6667, 0.1215], ["C", 0.3333, 0.0, 0.1215], ["C", 0.1667, 0.1667, 0.1215], ["C", 0.3333, 0.5, 0.1215], ["C", 0.5, 0.8333, 0.1215], ["C", 0.5, 0.3333, 0.1215], ["C", 0.6667, 0.6667, 0.1215], ["C", 0.8333, 0.0, 0.1215], ["C", 0.6667, 0.1667, 0.1215], ["C", 0.8333, 0.5, 0.1215], ["C", 0.0, 0.8333, 0.1215], ["C", 0.0, 0.3333, 0.1215], ["Si", 0.1667, 0.6667, 0.162], ["Si", 0.3333, 0.0, 0.162], ["Si", 0.1667, 0.1667, 0.162], ["Si", 0.3333, 0.5, 0.162], ["Si", 0.5, 0.8333, 0.162], ["Si", 0.5, 0.3333, 0.162], ["Si", 0.6667, 0.6667, 0.162], ["Si", 0.8333, 0.0, 0.162], ["Si", 0.6667, 0.1667, 0.162], ["Si", 0.8333, 0.5, 0.162], ["Si", 0.0, 0.8333, 0.162], ["Si", 0.0, 0.3333, 0.162], ["C", 1.0, 0.5, 0.1753], ["C", 0.1667, 0.8333, 0.1753], ["C", 0.0, 0.0, 0.1753], ["C", 0.1667, 0.3333, 0.1753], ["C", 0.3333, 0.6667, 0.1753], ["C", 0.3333, 0.1667, 0.1753], ["C", 0.5, 0.5, 0.1753], ["C", 0.6667, 0.8333, 0.1753], ["C", 0.5, 1.0, 0.1753], ["C", 0.6667, 0.3333, 0.1753], ["C", 0.8333, 0.6667, 0.1753], ["C", 0.8333, 0.1667, 0.1753], ["Si", 1.0, 0.5, 0.2159], ["Si", 0.1667, 0.8333, 0.2159], ["Si", 0.0, 0.0, 0.2159], ["Si", 0.1667, 0.3333, 0.2159], ["Si", 0.3333, 0.6667, 0.2159], ["Si", 0.3333, 0.1667, 0.2159], ["Si", 0.5, 0.5, 0.2159], ["Si", 0.6667, 0.8333, 0.2159], ["Si", 0.5, 1.0, 0.2159], ["Si", 0.6667, 0.3333, 0.2159], ["Si", 0.8333, 0.6667, 0.2159], ["Si", 0.8333, 0.1667, 0.2159], ["C", 0.1667, 0.6667, 0.2295], ["C", 0.3333, 0.0, 0.2295], ["C", 0.1667, 0.1667, 0.2295], ["C", 0.3333, 0.5, 0.2295], ["C", 0.5, 0.8333, 0.2295], ["C", 0.5, 0.3333, 0.2295], ["C", 0.6667, 0.6667, 0.2295], ["C", 0.8333, 0.0, 0.2295], ["C", 0.6667, 0.1667, 0.2295], ["C", 0.8333, 0.5, 0.2295], ["C", 0.0, 0.8333, 0.2295], ["C", 0.0, 0.3333, 0.2295], ["H", 0.1667, 0.6667, 0.2524], ["H", 0.3333, 0.0, 0.2524], ["H", 0.1667, 0.1667, 0.2524], ["H", 0.3333, 0.5, 0.2524], ["H", 0.5, 0.8333, 0.2524], ["H", 0.5, 0.3333, 0.2524], ["H", 0.6667, 0.6667, 0.2524], ["H", 0.8333, 0.0, 0.2524], ["H", 0.6667, 0.1667, 0.2524], ["H", 0.8333, 0.5, 0.2524], ["H", 0.0, 0.8333, 0.2524], ["H", 0.0, 0.3333, 0.2524], ["Ta", 0.524, 0.3631, 0.6487], ["O", 0.8924, 0.3083, 0.6774], ["O", 0.1345, 0.3052, 0.678], ["O", 0.4976, 0.666, 0.786], ["Ta", 0.2892, 0.512, 0.9352], ["O", 0.3952, 0.2339, 0.8209], ["O", 0.5066, 0.7374, 0.7281], ["Ti", 0.077, 0.1211, 0.6944], ["Ti", 0.023, 0.3698, 0.6463], ["O", 0.2226, 0.2567, 0.8604], ["O", 0.9531, 0.9767, 0.9615], ["O", 0.0215, 0.6076, 0.8118], ["O", 0.153, 0.347, 0.6225], ["O", 0.8864, 0.032, 0.6811], ["O", 0.5931, 0.1061, 0.8076], ["O", 0.3735, 0.9047, 0.9155], ["Ti", 0.8135, 0.9991, 0.6435], ["O", 0.9389, 0.4507, 0.8659], ["O", 0.498, 0.5299, 0.8339], ["O", 0.4824, 0.9874, 0.9647], ["O", 0.2512, 0.0515, 0.9087], ["O", 0.6626, 0.8542, 0.6211], ["O", 0.353, 0.1837, 0.6234], ["O", 0.9921, 0.7484, 0.7637], ["O", 0.1386, 0.5316, 0.6715], ["O", 0.876, 0.9178, 0.8827], ["Ti", 0.8207, 0.1233, 0.7461], ["O", 0.9841, 0.4853, 0.9662], ["Ti", 0.9426, 0.8242, 0.8641], ["O", 0.6763, 0.8805, 0.8265], ["O", 0.8436, 0.5139, 0.9199], ["O", 0.7276, 0.7672, 0.6717], ["O", 0.1891, 0.3704, 0.9652], ["Ti", 0.2806, 0.0156, 0.6512], ["Ti", 0.3037, 0.52, 0.6836], ["O", 0.4035, 0.9975, 0.8559], ["Ti", 0.6336, 0.7036, 0.8153], ["O", 0.7254, 0.5809, 0.7348], ["Ti", 0.3214, 0.9971, 0.9445], ["O", 0.6961, 0.9642, 0.919], ["O", 0.3434, 0.6952, 0.6228], ["Ta", 0.0194, 0.575, 0.8962], ["O", 0.484, 0.9991, 0.6217], ["Ta", 0.5876, 0.6537, 0.7521], ["O", 0.7719, 0.1185, 0.8556], ["O", 0.7943, 0.252, 0.911], ["O", 0.7603, 0.8229, 0.7296], ["Ta", 0.9224, 0.7861, 0.7294], ["O", 0.635, 0.8333, 0.9662], ["O", 0.6779, 0.3457, 0.9648], ["Ta", 0.7509, 0.0813, 0.8145], ["Ta", 0.6409, 0.8539, 0.698], ["Ta", 0.7457, 0.4086, 0.7458], ["O", 0.2063, 0.4664, 0.8288], ["Ti", 0.892, 0.6529, 0.7972], ["O", 0.4497, 0.7154, 0.6769], ["Ti", 0.8295, 0.3395, 0.9463], ["O", 0.8412, 0.6619, 0.9683], ["O", 0.985, 0.4812, 0.6221], ["O", 0.8285, 0.1889, 0.9659], ["O", 0.8313, 0.7136, 0.8325], ["O", 0.9544, 0.7307, 0.6929], ["Ta", 0.3163, 0.3675, 0.8268], ["O", 0.9111, 0.276, 0.8115], ["Ti", 0.5256, 0.853, 0.9372], ["Ti", 0.1992, 0.1977, 0.898], ["O", 0.4457, 0.6804, 0.9179], ["Ti", 0.7775, 0.267, 0.8735], ["O", 0.7647, 0.2457, 0.7577], ["O", 0.1326, 0.4625, 0.771], ["O", 0.4339, 0.4446, 0.6809], ["O", 0.8082, 0.029, 0.7792], ["O", 0.0322, 0.983, 0.7254], ["Ti", 0.2161, 0.3703, 0.7524], ["O", 0.5309, 0.5173, 0.9625], ["O", 0.0273, 0.1342, 0.9131], ["O", 0.4948, 0.4876, 0.6228], ["O", 0.4375, 0.4606, 0.7427], ["O", 0.6448, 0.3331, 0.6224], ["O", 0.7621, 0.4701, 0.7844], ["O", 0.126, 0.5071, 0.9178], ["O", 0.3451, 0.1565, 0.9644], ["O", 0.2514, 0.3158, 0.7873], ["O", 0.1751, 0.8802, 0.6227], ["Ti", 0.0201, 0.4057, 0.7047], ["O", 0.6263, 0.2846, 0.8602], ["Ti", 0.716, 0.5783, 0.9405], ["O", 0.3377, 0.6679, 0.9654], ["O", 0.335, 0.9002, 0.6695], ["Ti", 0.4994, 0.1618, 0.834], ["O", 0.0097, 0.2502, 0.7312], ["O", 0.6945, 0.4849, 0.6698], ["O", 0.961, 0.9923, 0.6231], ["O", 0.2446, 0.2313, 0.7228], ["O", 0.1483, 0.0364, 0.6712], ["Ta", 0.2513, 0.9008, 0.8809], ["Ti", 0.4466, 0.8509, 0.6484], ["O", 0.2348, 0.5008, 0.719], ["O", 0.2, 0.7055, 0.8758], ["O", 0.0155, 0.7565, 0.894], ["Ti", 0.4263, 0.3196, 0.7112], ["O", 0.6346, 0.9679, 0.6655], ["O", 0.4352, 0.2091, 0.6762], ["O", 0.6851, 0.0227, 0.72], ["O", 0.7578, 0.736, 0.9227], ["O", 0.3157, 0.3749, 0.9143], ["O", 0.7429, 0.7111, 0.7832], ["O", 0.1783, 0.8524, 0.9646], ["O", 0.1317, 0.9438, 0.855], ["Ti", 0.8582, 0.9512, 0.9232], ["O", 0.8506, 0.1717, 0.6235], ["Ti", 0.0637, 0.4593, 0.8068], ["Ti", 0.8221, 0.6731, 0.6628], ["O", 0.5595, 0.2903, 0.731], ["O", 0.9194, 0.4785, 0.7244], ["O", 0.8428, 0.6754, 0.6237]]}, "structure_after_r2scan": {"lattice_angstrom": [[9.228, 5.328, 0.0], [-9.228, 5.328, 0.0], [0.0, 0.0, 46.638]], "sites_fractional": [["Si", 0.9989, 0.4995, 0.5874], ["Si", 0.1679, 0.8387, 0.5879], ["Si", 0.9949, 0.998, 0.5882], ["Si", 0.1665, 0.3351, 0.5875], ["Si", 0.3355, 0.6695, 0.5879], ["Si", 0.3368, 0.1679, 0.5877], ["Si", 0.4994, 0.4975, 0.5881], ["Si", 0.6662, 0.8363, 0.5868], ["Si", 0.498, 0.999, 0.5876], ["Si", 0.6658, 0.3322, 0.5864], ["Si", 0.8357, 0.6674, 0.5885], ["Si", 0.8363, 0.1679, 0.587], ["C", 0.1664, 0.6685, 0.5753], ["C", 0.3344, 0.002, 0.5736], ["C", 0.1665, 0.1661, 0.5758], ["C", 0.3345, 0.5011, 0.5748], ["C", 0.4998, 0.8343, 0.5735], ["C", 0.5, 0.3337, 0.5733], ["C", 0.6669, 0.6669, 0.5756], ["C", 0.833, 0.0011, 0.5732], ["C", 0.6676, 0.1657, 0.5747], ["C", 0.8331, 0.5003, 0.5743], ["C", 0.9995, 0.8342, 0.5745], ["C", 0.0005, 0.3344, 0.5735], ["Si", 0.1666, 0.6671, 0.5341], ["Si", 0.3335, 0.0004, 0.5335], ["Si", 0.1665, 0.1661, 0.5342], ["Si", 0.3337, 0.5002, 0.534], ["Si", 0.4998, 0.8335, 0.5335], ["Si", 0.4996, 0.3332, 0.5334], ["Si", 0.6666, 0.6664, 0.5342], ["Si", 0.8332, 0.0002, 0.5333], ["Si", 0.6668, 0.166, 0.5338], ["Si", 0.8334, 0.5002, 0.5337], ["Si", 0.9998, 0.8335, 0.5339], ["Si", 0.9999, 0.3333, 0.5334], ["C", 0.1667, 0.5, 0.5202], ["C", 0.3333, 0.8333, 0.5202], ["C", 0.1667, 1.0, 0.5202], ["C", 0.3333, 0.3333, 0.5202], ["C", 0.5, 0.6667, 0.5202], ["C", 0.5, 0.1667, 0.5202], ["C", 0.6667, 0.5, 0.5202], ["C", 0.8333, 0.8333, 0.5202], ["C", 0.6667, 1.0, 0.5202], ["C", 0.8333, 0.3333, 0.5202], ["C", 0.0, 0.6667, 0.5202], ["C", 0.0, 0.1667, 0.5202], ["Si", 0.1667, 0.5, 0.4796], ["Si", 0.3333, 0.8333, 0.4796], ["Si", 0.1667, 1.0, 0.4796], ["Si", 0.3333, 0.3333, 0.4796], ["Si", 0.5, 0.6667, 0.4796], ["Si", 0.5, 0.1667, 0.4796], ["Si", 0.6667, 0.5, 0.4796], ["Si", 0.8333, 0.8333, 0.4796], ["Si", 0.6667, 1.0, 0.4796], ["Si", 0.8333, 0.3333, 0.4796], ["Si", 0.0, 0.6667, 0.4796], ["Si", 0.0, 0.1667, 0.4796], ["C", 0.1667, 0.6667, 0.4661], ["C", 0.3333, 0.0, 0.4661], ["C", 0.1667, 0.1667, 0.4661], ["C", 0.3333, 0.5, 0.4661], ["C", 0.5, 0.8333, 0.4661], ["C", 0.5, 0.3333, 0.4661], ["C", 0.6667, 0.6667, 0.4661], ["C", 0.8333, 0.0, 0.4661], ["C", 0.6667, 0.1667, 0.4661], ["C", 0.8333, 0.5, 0.4661], ["C", 0.0, 0.8333, 0.4661], ["C", 0.0, 0.3333, 0.4661], ["Si", 0.1667, 0.6667, 0.4256], ["Si", 0.3333, 0.0, 0.4256], ["Si", 0.1667, 0.1667, 0.4256], ["Si", 0.3333, 0.5, 0.4256], ["Si", 0.5, 0.8333, 0.4256], ["Si", 0.5, 0.3333, 0.4256], ["Si", 0.6667, 0.6667, 0.4256], ["Si", 0.8333, 0.0, 0.4256], ["Si", 0.6667, 0.1667, 0.4256], ["Si", 0.8333, 0.5, 0.4256], ["Si", 0.0, 0.8333, 0.4256], ["Si", 0.0, 0.3333, 0.4256], ["C", 1.0, 0.5, 0.4123], ["C", 0.1667, 0.8333, 0.4123], ["C", 0.0, 0.0, 0.4123], ["C", 0.1667, 0.3333, 0.4123], ["C", 0.3333, 0.6667, 0.4123], ["C", 0.3333, 0.1667, 0.4123], ["C", 0.5, 0.5, 0.4123], ["C", 0.6667, 0.8333, 0.4123], ["C", 0.5, 1.0, 0.4123], ["C", 0.6667, 0.3333, 0.4123], ["C", 0.8333, 0.6667, 0.4123], ["C", 0.8333, 0.1667, 0.4123], ["Si", 1.0, 0.5, 0.3716], ["Si", 0.1667, 0.8333, 0.3716], ["Si", 0.0, 0.0, 0.3716], ["Si", 0.1667, 0.3333, 0.3716], ["Si", 0.3333, 0.6667, 0.3716], ["Si", 0.3333, 0.1667, 0.3716], ["Si", 0.5, 0.5, 0.3716], ["Si", 0.6667, 0.8333, 0.3716], ["Si", 0.5, 1.0, 0.3716], ["Si", 0.6667, 0.3333, 0.3716], ["Si", 0.8333, 0.6667, 0.3716], ["Si", 0.8333, 0.1667, 0.3716], ["C", 0.1667, 0.6667, 0.3581], ["C", 0.3333, 0.0, 0.3581], ["C", 0.1667, 0.1667, 0.3581], ["C", 0.3333, 0.5, 0.3581], ["C", 0.5, 0.8333, 0.3581], ["C", 0.5, 0.3333, 0.3581], ["C", 0.6667, 0.6667, 0.3581], ["C", 0.8333, 0.0, 0.3581], ["C", 0.6667, 0.1667, 0.3581], ["C", 0.8333, 0.5, 0.3581], ["C", 0.0, 0.8333, 0.3581], ["C", 0.0, 0.3333, 0.3581], ["H", 0.1667, 0.6667, 0.3352], ["H", 0.3333, 0.0, 0.3352], ["H", 0.1667, 0.1667, 0.3352], ["H", 0.3333, 0.5, 0.3352], ["H", 0.5, 0.8333, 0.3352], ["H", 0.5, 0.3333, 0.3352], ["H", 0.6667, 0.6667, 0.3352], ["H", 0.8333, 0.0, 0.3352], ["H", 0.6667, 0.1667, 0.3352], ["H", 0.8333, 0.5, 0.3352], ["H", 0.0, 0.8333, 0.3352], ["H", 0.0, 0.3333, 0.3352], ["Si", 0.9989, 0.4973, 0.0014], ["Si", 0.1662, 0.8329, 0.0003], ["Si", 0.99, 0.9932, 0.9961], ["Si", 0.1705, 0.3358, 0.9999], ["Si", 0.3351, 0.6653, 0.0002], ["Si", 0.3334, 0.1634, 0.9991], ["Si", 0.5031, 0.5016, 0.9982], ["Si", 0.663, 0.8328, 0.0005], ["Si", 0.4987, 0.9969, 0.0006], ["Si", 0.6659, 0.333, 0.0006], ["Si", 0.8347, 0.6649, 0.0025], ["Si", 0.8322, 0.167, 0.0006], ["C", 0.1667, 0.6657, 0.0128], ["C", 0.333, 0.9987, 0.0139], ["C", 0.1633, 0.1623, 0.0107], ["C", 0.3371, 0.5004, 0.0136], ["C", 0.4979, 0.8321, 0.0143], ["C", 0.4988, 0.333, 0.0123], ["C", 0.667, 0.6668, 0.0133], ["C", 0.8315, 0.9995, 0.0128], ["C", 0.6644, 0.1655, 0.0135], ["C", 0.8327, 0.4972, 0.0148], ["C", 0.0006, 0.8346, 0.0129], ["C", 0.0017, 0.3319, 0.0138], ["Si", 0.1668, 0.6665, 0.0538], ["Si", 0.3333, 0.9998, 0.0541], ["Si", 0.1654, 0.1651, 0.0528], ["Si", 0.3347, 0.5002, 0.0538], ["Si", 0.4995, 0.8331, 0.0543], ["Si", 0.4995, 0.3334, 0.0535], ["Si", 0.6659, 0.6664, 0.0539], ["Si", 0.8335, 0.0, 0.0535], ["Si", 0.6659, 0.1662, 0.054], ["Si", 0.833, 0.499, 0.0546], ["Si", 0.0005, 0.8346, 0.0537], ["Si", 0.0005, 0.3328, 0.054], ["C", 0.1667, 0.5, 0.0674], ["C", 0.3333, 0.8333, 0.0674], ["C", 0.1667, 1.0, 0.0674], ["C", 0.3333, 0.3333, 0.0674], ["C", 0.5, 0.6667, 0.0674], ["C", 0.5, 0.1667, 0.0674], ["C", 0.6667, 0.5, 0.0674], ["C", 0.8333, 0.8333, 0.0674], ["C", 0.6667, 1.0, 0.0674], ["C", 0.8333, 0.3333, 0.0674], ["C", 0.0, 0.6667, 0.0674], ["C", 0.0, 0.1667, 0.0674], ["Si", 0.1667, 0.5, 0.108], ["Si", 0.3333, 0.8333, 0.108], ["Si", 0.1667, 1.0, 0.108], ["Si", 0.3333, 0.3333, 0.108], ["Si", 0.5, 0.6667, 0.108], ["Si", 0.5, 0.1667, 0.108], ["Si", 0.6667, 0.5, 0.108], ["Si", 0.8333, 0.8333, 0.108], ["Si", 0.6667, 1.0, 0.108], ["Si", 0.8333, 0.3333, 0.108], ["Si", 0.0, 0.6667, 0.108], ["Si", 0.0, 0.1667, 0.108], ["C", 0.1667, 0.6667, 0.1215], ["C", 0.3333, 0.0, 0.1215], ["C", 0.1667, 0.1667, 0.1215], ["C", 0.3333, 0.5, 0.1215], ["C", 0.5, 0.8333, 0.1215], ["C", 0.5, 0.3333, 0.1215], ["C", 0.6667, 0.6667, 0.1215], ["C", 0.8333, 0.0, 0.1215], ["C", 0.6667, 0.1667, 0.1215], ["C", 0.8333, 0.5, 0.1215], ["C", 0.0, 0.8333, 0.1215], ["C", 0.0, 0.3333, 0.1215], ["Si", 0.1667, 0.6667, 0.162], ["Si", 0.3333, 0.0, 0.162], ["Si", 0.1667, 0.1667, 0.162], ["Si", 0.3333, 0.5, 0.162], ["Si", 0.5, 0.8333, 0.162], ["Si", 0.5, 0.3333, 0.162], ["Si", 0.6667, 0.6667, 0.162], ["Si", 0.8333, 0.0, 0.162], ["Si", 0.6667, 0.1667, 0.162], ["Si", 0.8333, 0.5, 0.162], ["Si", 0.0, 0.8333, 0.162], ["Si", 0.0, 0.3333, 0.162], ["C", 1.0, 0.5, 0.1753], ["C", 0.1667, 0.8333, 0.1753], ["C", 0.0, 0.0, 0.1753], ["C", 0.1667, 0.3333, 0.1753], ["C", 0.3333, 0.6667, 0.1753], ["C", 0.3333, 0.1667, 0.1753], ["C", 0.5, 0.5, 0.1753], ["C", 0.6667, 0.8333, 0.1753], ["C", 0.5, 1.0, 0.1753], ["C", 0.6667, 0.3333, 0.1753], ["C", 0.8333, 0.6667, 0.1753], ["C", 0.8333, 0.1667, 0.1753], ["Si", 1.0, 0.5, 0.2159], ["Si", 0.1667, 0.8333, 0.2159], ["Si", 0.0, 0.0, 0.2159], ["Si", 0.1667, 0.3333, 0.2159], ["Si", 0.3333, 0.6667, 0.2159], ["Si", 0.3333, 0.1667, 0.2159], ["Si", 0.5, 0.5, 0.2159], ["Si", 0.6667, 0.8333, 0.2159], ["Si", 0.5, 1.0, 0.2159], ["Si", 0.6667, 0.3333, 0.2159], ["Si", 0.8333, 0.6667, 0.2159], ["Si", 0.8333, 0.1667, 0.2159], ["C", 0.1667, 0.6667, 0.2295], ["C", 0.3333, 0.0, 0.2295], ["C", 0.1667, 0.1667, 0.2295], ["C", 0.3333, 0.5, 0.2295], ["C", 0.5, 0.8333, 0.2295], ["C", 0.5, 0.3333, 0.2295], ["C", 0.6667, 0.6667, 0.2295], ["C", 0.8333, 0.0, 0.2295], ["C", 0.6667, 0.1667, 0.2295], ["C", 0.8333, 0.5, 0.2295], ["C", 0.0, 0.8333, 0.2295], ["C", 0.0, 0.3333, 0.2295], ["H", 0.1667, 0.6667, 0.2524], ["H", 0.3333, 0.0, 0.2524], ["H", 0.1667, 0.1667, 0.2524], ["H", 0.3333, 0.5, 0.2524], ["H", 0.5, 0.8333, 0.2524], ["H", 0.5, 0.3333, 0.2524], ["H", 0.6667, 0.6667, 0.2524], ["H", 0.8333, 0.0, 0.2524], ["H", 0.6667, 0.1667, 0.2524], ["H", 0.8333, 0.5, 0.2524], ["H", 0.0, 0.8333, 0.2524], ["H", 0.0, 0.3333, 0.2524], ["Ta", 0.5298, 0.3468, 0.6477], ["O", 0.9118, 0.2752, 0.6765], ["O", 0.1602, 0.2784, 0.6796], ["O", 0.5266, 0.6389, 0.7861], ["Ta", 0.3186, 0.5009, 0.9369], ["O", 0.434, 0.2025, 0.8233], ["O", 0.521, 0.6892, 0.7266], ["Ti", 0.0903, 0.0918, 0.6946], ["Ti", 0.032, 0.3695, 0.6448], ["O", 0.2485, 0.2242, 0.8606], ["O", 0.956, 0.9692, 0.9614], ["O", 0.0571, 0.5807, 0.8099], ["O", 0.1571, 0.3415, 0.6225], ["O", 0.898, 0.0018, 0.6807], ["O", 0.6252, 0.0658, 0.8112], ["O", 0.3821, 0.8852, 0.9167], ["Ti", 0.8244, 0.0038, 0.6441], ["O", 0.9563, 0.4311, 0.8633], ["O", 0.5288, 0.4947, 0.8336], ["O", 0.4878, 0.9844, 0.9647], ["O", 0.2594, 0.0279, 0.9084], ["O", 0.6665, 0.8561, 0.6219], ["O", 0.3585, 0.174, 0.6234], ["O", 0.0151, 0.7161, 0.7629], ["O", 0.1533, 0.5038, 0.673], ["O", 0.8956, 0.8893, 0.8835], ["Ti", 0.8422, 0.0879, 0.7475], ["O", 0.9844, 0.482, 0.9662], ["Ti", 0.9565, 0.7886, 0.8656], ["O", 0.7109, 0.8481, 0.8282], ["O", 0.8342, 0.4942, 0.9195], ["O", 0.7318, 0.728, 0.6738], ["O", 0.1934, 0.362, 0.9654], ["Ti", 0.297, 0.9952, 0.6498], ["Ti", 0.3229, 0.4938, 0.6851], ["O", 0.413, 0.9524, 0.8563], ["Ti", 0.6632, 0.6707, 0.8154], ["O", 0.7453, 0.5448, 0.735], ["Ti", 0.3246, 0.986, 0.9449], ["O", 0.7104, 0.9618, 0.9178], ["O", 0.3494, 0.6839, 0.6227], ["Ta", 0.0249, 0.5341, 0.8976], ["O", 0.4834, 0.9891, 0.6227], ["Ta", 0.6099, 0.618, 0.7521], ["O", 0.8352, 0.0984, 0.8574], ["O", 0.8898, 0.2996, 0.9107], ["O", 0.7772, 0.7891, 0.7305], ["Ta", 0.9401, 0.7534, 0.7291], ["O", 0.6439, 0.8317, 0.966], ["O", 0.6785, 0.3436, 0.9648], ["Ta", 0.7881, 0.0495, 0.8169], ["Ta", 0.6541, 0.8213, 0.6979], ["Ta", 0.7676, 0.3729, 0.7461], ["O", 0.2393, 0.4328, 0.8282], ["Ti", 0.9226, 0.6224, 0.797], ["O", 0.4606, 0.6919, 0.676], ["Ti", 0.8357, 0.3397, 0.947], ["O", 0.8372, 0.6525, 0.9679], ["O", 0.9903, 0.4832, 0.6227], ["O", 0.8258, 0.1845, 0.9657], ["O", 0.8556, 0.6782, 0.8325], ["O", 0.968, 0.6981, 0.6924], ["Ta", 0.3469, 0.3315, 0.8272], ["O", 0.9395, 0.2501, 0.8118], ["Ti", 0.5346, 0.8447, 0.9366], ["Ti", 0.2137, 0.1773, 0.8989], ["O", 0.4686, 0.6732, 0.9184], ["Ti", 0.823, 0.2416, 0.8741], ["O", 0.7823, 0.2084, 0.7585], ["O", 0.1574, 0.4182, 0.7713], ["O", 0.4553, 0.4231, 0.6827], ["O", 0.845, 0.003, 0.7811], ["O", 0.0479, 0.9497, 0.725], ["Ti", 0.2454, 0.3293, 0.7529], ["O", 0.5146, 0.5091, 0.9622], ["O", 0.0378, 0.1164, 0.9115], ["O", 0.4962, 0.4748, 0.6234], ["O", 0.4582, 0.4227, 0.7439], ["O", 0.6522, 0.3244, 0.6213], ["O", 0.7916, 0.4387, 0.7845], ["O", 0.1599, 0.5044, 0.919], ["O", 0.3442, 0.1464, 0.964], ["O", 0.2807, 0.2744, 0.7878], ["O", 0.1778, 0.8659, 0.6225], ["Ti", 0.0396, 0.366, 0.7047], ["O", 0.6527, 0.2288, 0.8653], ["Ti", 0.717, 0.5639, 0.9397], ["O", 0.3475, 0.6639, 0.9651], ["O", 0.3455, 0.8764, 0.6689], ["Ti", 0.5269, 0.1189, 0.837], ["O", 0.0262, 0.2085, 0.7303], ["O", 0.7075, 0.4593, 0.6686], ["O", 0.9643, 0.9898, 0.623], ["O", 0.2661, 0.1947, 0.7237], ["O", 0.1646, 0.0125, 0.671], ["Ta", 0.2596, 0.8619, 0.8819], ["Ti", 0.4619, 0.8331, 0.6482], ["O", 0.2518, 0.4648, 0.7202], ["O", 0.2056, 0.6688, 0.8759], ["O", 0.03, 0.7232, 0.8962], ["Ti", 0.447, 0.2835, 0.7108], ["O", 0.6465, 0.9478, 0.668], ["O", 0.4508, 0.1876, 0.6749], ["O", 0.7002, 0.9816, 0.7231], ["O", 0.7572, 0.7219, 0.9225], ["O", 0.3305, 0.3561, 0.9148], ["O", 0.7678, 0.6754, 0.783], ["O", 0.1785, 0.8443, 0.9647], ["O", 0.1425, 0.9057, 0.8555], ["Ti", 0.867, 0.9378, 0.9231], ["O", 0.8544, 0.1709, 0.623], ["Ti", 0.0956, 0.429, 0.8069], ["Ti", 0.8348, 0.6466, 0.6624], ["O", 0.5812, 0.2561, 0.7303], ["O", 0.9382, 0.4397, 0.7243], ["O", 0.8467, 0.6669, 0.6234]]}, "definitions": "The barrier for holes is the channel's valence edge less the insulator's, and that for electrons is the insulator's conduction edge less the channel's. By our own rule, the glass's valence edge passes over one filled level for every 20 anions, which in oxides usually puts it 0.2 to 0.7 eV under the highest, and with nitrogen can put it further. Its conduction edge passes over up to as many empty levels that are spread over fewer than ten atoms.", "run_times": ["r²SCAN and HSE06 on the channel's crystal (8 atoms): 8 s on 16 vCPUs (Intel Xeon).", "melt, quench and vibrations of the glass with PET-MAD, 6 runs (104 atoms): 1,724 to 2,009 s each on 4 vCPUs (AMD EPYC).", "r²SCAN relaxation of the glass in the DFT code, 6 runs (104 atoms): 278 to 1,046 s each on 16 vCPUs (AMD EPYC, Intel Xeon).", "levels of the glass in the DFT code, once with HSE06 and twice with dielectric-dependent PBE0, 6 runs (104 atoms): 408 to 972 s each on 16 vCPUs (AMD EPYC, Intel Xeon).", "melt and quench of the insulator on the channel with PET-MAD, 10 runs (284 atoms): 1,342 to 14,908 s each on 16 vCPUs (AMD EPYC).", "r²SCAN relaxation of the stack in the DFT code, 10 runs (380 atoms): 251 to 681 s each on 16 vCPUs (AMD EPYC, Intel Xeon)."]}